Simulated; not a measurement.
{"formula": "Ta4NbMn", "space_group": "P4/mmm", "property": "orbital make-up of the electronic states", "method": {"name": "r²SCAN, with Löwdin's projections of the states", "program": "our DFT code", "known_error": "In our tests on 61 crystals, our DFT code and VASP agreed within 0.05 eV on a centre and 1 point on a share nine times in ten, but another choice of orbitals often changes a share by 10 to 60% of itself, and typically moves a centre by 0.1 eV, or by 0.3 for an early metal's d and 0.7 for a metal's p."}, "notes": ["Our DFT code projects the states on free atoms' orbitals, made orthogonal by Löwdin's method, and our own script averages over energy, so counts and shares are approximate.", "A shell's centre is the mean energy of the middle 80% of its filled states, over all its element's atoms, and its marks are the means around their 10% and 90% points. Its count includes its share of the bonds, so a formally empty shell has one too.", "Energies are from the Fermi level, and states are counted down to −12 eV, or −17 for Ta 5d and Nb 4d. A shell may have gaps between its marks, so its centre is a mean and needn't be a level. Weight in a distant band can pull a mark far out, and the centre too.", "Densities of states are of both spins, and are converged to about 5%, except beside narrow peaks and in dips. Those at the Fermi level are averaged over about 0.1 eV, so beside a steep edge they take in its tail.", "The rest of the states lies in shells that aren't named, such as most elements' outer s, or in no orbital, as between the atoms. Most metals' empty p shells aren't projected on, so their neighbours' counts and shares take in part of that weight.", "These states are calculated without spin–orbit coupling, which would split Ta 5d."], "structure": {"cell": {"a": 3.18, "c": 9.93}, "sites": [["Ta", "2g", 0, 0, 0.3505], ["Ta", "2h", 0.5, 0.5, 0.1709], ["Nb", "1a", 0, 0, 0], ["Mn", "1d", 0.5, 0.5, 0.5]], "relaxed_in": "r²SCAN", "starting_structure": "a calculated one from the Alexandria database"}, "values": {"filled_shells": {"Ta 5d": {"electrons_per_atom": 4.0, "centre_eV": -2.0, "lower_mark_eV": -3.9, "upper_mark_eV": -0.4}, "Nb 4d": {"electrons_per_atom": 4.4, "centre_eV": -1.77, "lower_mark_eV": -3.8, "upper_mark_eV": -0.3}, "Mn 3d": {"electrons_per_atom": 5.9, "centre_eV": -1.6, "lower_mark_eV": -3.3, "upper_mark_eV": -0.6}}, "states_at_the_fermi_level_per_eV_per_atom": 0.82, "mean_states_per_eV_per_atom_in_ranges_from_the_fermi_level": {"−1.5 to 0 eV": 1.37, "−0.3 to 0 eV": 1.0, "0 to 0.3 eV": 0.71, "0 to 1.5 eV": 0.68}, "shares_at_the_fermi_level_percent": {"Ta 5d": 54, "Nb 4d": 20, "Mn 3d": 10, "the rest": 16}, "states_at_the_fermi_level_per_eV_per_atom_of_its_element": {"Ta 5d": 0.66, "Nb 4d": 0.97, "Mn 3d": 0.49}}, "ground_state": {"method": "r²SCAN", "program": "our DFT code", "energy_above_hull_meV_per_atom": 46, "magnetic_order": "none"}, "notes_on_the_results": {"notes": ["Within 1.5 eV of the Fermi level the density of states, per eV and atom and averaged over about 0.1 eV, is highest (1.60) at −0.80 eV. It stays above half of that from −2.18 to +0.03 eV, which reaches beyond those 1.5 eV. Within 1.5 eV of the Fermi level it is lowest (0.37) at +0.85 eV."]}, "run_times": {"this_property": ["Our DFT code, r²SCAN single point with density of states (6 atoms, 484 k-points, 3,087-point k-mesh for the density of states): 31 s on 4 vCPUs (AMD EPYC)."]}}